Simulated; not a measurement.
{"material": "amorphous SiO₂/largely crystalline HfO₂ with an oxide layer of 50% In and 50% Nb, at 10.9×10¹⁴ cations/cm²", "family": "thinner and thicker dipole layers between amorphous silica and largely crystalline hafnia", "design": {"dopant": "Nb", "codopant": "In", "share": 50, "cations": 12}, "added_cations_1e14_per_cm2": {"In": 5.44, "Nb": 5.44}, "method": "Learned potentials made this structure. NEP89 quenched the two films, and PET-MAD relaxed them, and then, with every mass set to 25 u, melted the middle of the stack at 5000 K, held it at 3200 K for 4.5 ps, cooled it to 1400 K in 9 ps and then to 100 K, and relaxed it. r²SCAN at 500 eV (PAW, Γ point, dipole correction) then relaxed it for up to 12 steps, towards 0.12 eV/Å. Atoms tagged 0 stayed where the potentials put them, and those tagged 2 moved as one body. The undoped stacks' and crystalline oxides' values were calculated beforehand in the DFT code, with the same PAW files. A threshold shift is the vacuum step of a blank, which is the same stack with a layer of HfO₂, less this stack's. The blank's layer has as many cations as this one. What HSE06 adds to the blank is taken from a blank with eight. No cell was tested for whether bonds still join the silica to the hafnia.", "check_against_measurements": "At this dose the method failed its check. With La, Al and Y, mean shifts from the blank were 0.37 V off, where predicting no shift gives 0.29, though the three came out in the measured order. From the stack with no layer, which wasn't the check's zero, they were 0.20 V off. The measured values were interpolated or scaled from other doses, and the other elements and quantities are unchecked at this one. No measured shift was compared for In. No measured shift was compared for Nb.", "limits": "There is no silicon channel, gate metal or fixed charge, and the layer was put at the interface by hand. The potentials have no explicit long-range electrostatics. PET-MAD's energies favour large dipoles more than r²SCAN's do, so it probably exaggerates differences between layers. The slab's free faces can set its gap. The melt's height is fixed by an assumed volume for each oxide, which the added thickness mostly repeats.", "note": "This is one small glass. Its step scatters from glass to glass by 0.6 to 1.2 V, depending on the layer, so only the mean of many is a prediction. A state's shares are as the DFT code divides it among the atoms, and another division would give other shares.", "zero_of_the_shifts": "The blank only adds HfO₂ to HfO₂, which should shift nothing, yet its vacuum step lies 0.41 ± 0.05 V from that of the stack with no layer, for an unknown cause. So the zero of these shifts is unsure by about that much, and those from the blank were mostly more negative than the measured ones. This layer's mean shift is negative from the blank and positive from the stack with no layer, so the calculation doesn't show which way it moves a threshold.", "threshold_shift_of_all_cells_V": {"mean": -0.185, "standard_error": 0.071, "cells": 127, "mean_from_the_stack_with_no_layer": 0.226}, "r2SCAN": {"vacuum_step_hafnia_less_silica_eV": -0.783, "slab_gap_eV": 3.53, "highest_filled_state_shares": {"Si": 0.0, "O": 0.95, "Hf": 0.04, "In": 0.0, "Nb": 0.0}, "lowest_empty_state_shares": {"Si": 0.02, "O": 0.38, "Hf": 0.05, "In": 0.07, "Nb": 0.48}, "threshold_shift_V": -0.937, "largest_force_left_eV_per_angstrom": 0.098, "dopants": {"In": {"effective_coordination_number": 4.88, "oxygen_bond_angstrom": 2.127, "share_of_its_oxygens_on_Si": 0.22, "share_of_its_oxygens_on_Hf": 0.67}, "Nb": {"effective_coordination_number": 4.5, "oxygen_bond_angstrom": 1.902, "share_of_its_oxygens_on_Si": 0.29, "share_of_its_oxygens_on_Hf": 0.46}}, "Si_O_Si_bridges": 40, "oxygens_on_one_Si": 16, "O_O_bonds": 0}, "structure_from_the_learned_potentials": {"cell_angstrom": [10.5, 10.5, 31.0], "elements": "Si O O Si Si O O O O Si O O O Si O Si O Si O O O O Si O Si Si Si Si O O Si O O O Si Si Si Si O O O O Si O O O Si O O O O O O O O Si O O O O O O O O O Si O Si O Si O Si O O O Hf O O Hf O Hf Hf Hf O O Hf Hf O Hf O O O Hf O Hf O O O O O Hf Hf O O Hf O Hf O O O O O O Hf Hf O O Hf O O O O O Hf O Hf O O O Hf O Hf O O O Hf Hf O O Hf O O O O O O O In Nb O O O Nb O Nb In O In O O In O O O O Nb O Nb O In O O O O Nb O O O O In", "tags": "011110101110101011011100011100110011010010000101001111111101111000100001212211212121211222211211112122212211112111122122121122222212211212112121111111111111111111111111111111111111", "positions_angstrom": [[6.169, 8.598, 8.55], [0.935, 10.334, 11.459], [9.812, 3.112, 9.899], [9.991, 9.909, 10.894], [9.166, 5.293, 16.784], [3.147, 6.063, 6.79], [3.735, 5.359, 10.553], [7.966, 6.501, 6.047], [5.373, 8.246, 9.905], [6.283, 9.962, 13.722], [0.007, 7.203, 13.401], [3.481, 0.656, 8.21], [3.829, 5.102, 13.199], [1.668, 5.991, 7.481], [6.479, 9.289, 12.231], [1.436, 3.488, 6.181], [2.011, 0.126, 14.051], [2.193, 0.023, 12.435], [7.749, 8.847, 8.741], [9.066, 1.578, 14.291], [4.988, 1.124, 10.234], [2.256, 7.186, 11.529], [9.06, 3.06, 6.527], [9.16, 4.525, 7.172], [2.323, 1.757, 8.398], [10.199, 4.139, 11.116], [4.644, 4.844, 11.822], [2.233, 6.013, 10.434], [2.502, 4.258, 5.168], [5.231, 5.897, 5.39], [8.648, 7.762, 9.524], [8.912, 5.123, 11.377], [0.892, 1.212, 8.92], [1.892, 6.64, 8.96], [6.1, 8.007, 11.33], [7.725, 5.385, 12.479], [6.396, 6.218, 6.534], [3.344, 7.855, 12.54], [6.425, 4.864, 7.472], [9.197, 1.808, 7.561], [9.975, 6.56, 16.18], [5.918, 7.503, 7.39], [6.14, 3.351, 6.895], [2.119, 2.193, 6.846], [5.834, 2.175, 7.964], [2.925, 2.678, 9.627], [3.899, 4.96, 5.818], [2.307, 2.528, 17.872], [10.445, 3.09, 5.587], [4.702, 3.563, 6.146], [2.78, 7.718, 14.037], [2.95, 1.412, 12.007], [1.036, 4.958, 10.741], [7.779, 0.837, 16.79], [4.871, 7.318, 12.199], [3.869, 2.119, 10.857], [6.241, 5.21, 11.845], [9.249, 0.554, 10.015], [7.493, 2.953, 6.012], [7.843, 6.815, 13.304], [7.573, 7.35, 10.758], [9.974, 8.49, 10.104], [9.746, 3.955, 16.011], [9.209, 6.753, 8.378], [0.376, 6.528, 6.56], [5.028, 0.92, 8.629], [5.86, 1.013, 13.603], [9.854, 1.72, 9.043], [5.696, 10.062, 8.129], [9.309, 6.097, 6.93], [1.32, 4.409, 7.541], [3.314, 4.444, 14.608], [7.371, 10.095, 24.014], [5.132, 9.265, 14.626], [2.117, 2.359, 25.78], [5.621, 3.731, 24.304], [7.718, 9.607, 14.47], [7.078, 3.31, 20.169], [3.873, 6.314, 25.407], [0.104, 0.757, 16.644], [2.121, 3.729, 24.306], [9.138, 9.913, 20.394], [9.12, 8.981, 24.307], [5.572, 0.956, 21.724], [5.624, 5.169, 25.83], [7.342, 1.976, 21.713], [0.453, 7.359, 21.706], [7.37, 7.569, 23.823], [0.373, 6.316, 25.407], [0.368, 7.568, 23.822], [9.121, 7.61, 25.78], [5.65, 8.682, 22.159], [1.608, 10.104, 16.226], [5.623, 10.419, 25.83], [3.927, 7.474, 21.736], [9.342, 6.147, 21.495], [7.293, 5.8, 20.188], [9.058, 3.43, 21.994], [2.118, 7.609, 25.782], [3.704, 3.592, 20.332], [2.12, 8.98, 24.308], [7.373, 6.316, 25.406], [3.866, 7.568, 23.824], [5.566, 3.459, 22.193], [0.371, 1.066, 25.404], [0.371, 10.094, 24.016], [0.336, 2.132, 21.664], [3.773, 6.013, 20.272], [3.799, 8.835, 20.251], [9.21, 8.668, 22.128], [0.367, 2.318, 23.82], [1.56, 8.118, 16.725], [5.625, 6.225, 21.979], [1.203, 7.01, 15.023], [7.444, 7.257, 21.665], [9.121, 10.419, 25.83], [3.864, 2.318, 23.821], [5.513, 4.789, 20.556], [0.373, 4.845, 24.017], [2.122, 10.418, 25.831], [0.269, 0.875, 19.958], [5.618, 2.361, 25.776], [2.065, 3.473, 22.203], [2.142, 10.03, 20.302], [2.124, 5.168, 25.832], [3.871, 1.067, 25.405], [9.118, 2.361, 25.776], [3.871, 4.844, 24.017], [5.619, 7.61, 25.778], [9.121, 3.732, 24.304], [1.114, 6.284, 19.85], [7.372, 1.067, 25.403], [3.87, 10.094, 24.017], [2.09, 6.073, 22.163], [0.439, 8.726, 20.155], [5.62, 8.982, 24.306], [3.842, 2.098, 21.712], [7.366, 2.32, 23.82], [5.43, 4.836, 18.477], [8.898, 4.529, 20.141], [9.122, 5.169, 25.83], [7.535, 0.709, 19.936], [7.372, 4.846, 24.014], [9.004, 3.028, 18.592], [4.9, 7.147, 16.967], [10.47, 3.407, 12.561], [7.555, 5.32, 16.53], [5.404, 9.105, 16.635], [5.668, 5.524, 16.857], [2.937, 2.909, 14.515], [2.014, 5.246, 15.141], [5.242, 2.359, 17.673], [9.046, 8.318, 13.604], [2.114, 8.699, 22.146], [9.461, 3.226, 14.199], [0.31, 2.148, 18.199], [2.183, 10.27, 18.226], [5.701, 9.861, 20.268], [9.499, 9.278, 18.202], [5.242, 10.27, 18.261], [7.166, 2.048, 18.336], [9.166, 9.556, 12.247], [4.678, 3.243, 11.632], [4.597, 4.619, 15.621], [10.096, 9.063, 15.151], [3.736, 1.338, 18.011], [3.674, 1.002, 19.927], [8.7, 9.803, 16.509], [7.493, 8.63, 20.217], [0.176, 7.456, 18.27], [2.069, 0.943, 21.832], [3.34, 9.427, 12.134], [3.533, 0.422, 16.22], [9.487, 5.594, 18.377], [2.19, 4.878, 20.69], [0.548, 3.678, 20.202], [7.948, 4.193, 13.596], [7.422, 8.542, 16.796], [9.126, 0.874, 21.901], [3.989, 1.232, 14.316]]}, "structure_after_r2SCAN": {"cell_angstrom": [10.5, 10.5, 31.0], "elements": "Si O O Si Si O O O O Si O O O Si O Si O Si O O O O Si O Si Si Si Si O O Si O O O Si Si Si Si O O O O Si O O O Si O O O O O O O O Si O O O O O O O O O Si O Si O Si O Si O O O Hf O O Hf O Hf Hf Hf O O Hf Hf O Hf O O O Hf O Hf O O O O O Hf Hf O O Hf O Hf O O O O O O Hf Hf O O Hf O O O O O Hf O Hf O O O Hf O Hf O O O Hf Hf O O Hf O O O O O O O In Nb O O O Nb O Nb In O In O O In O O O O Nb O Nb O In O O O O Nb O O O O In", "tags": "011110101110101011011100011100110011010010000101001111111101111000100001212211212121211222211211112122212211112111122122121122222212211212112121111111111111111111111111111111111111", "positions_angstrom": [[6.169, 8.598, 8.55], [0.976, 10.334, 11.383], [9.835, 3.134, 9.852], [10.023, 9.905, 10.861], [9.178, 5.192, 16.651], [3.147, 6.063, 6.79], [3.786, 5.363, 10.481], [7.966, 6.501, 6.047], [5.39, 8.207, 9.897], [6.39, 10.019, 13.609], [0.082, 7.123, 13.306], [3.481, 0.656, 8.21], [3.854, 5.075, 13.107], [1.668, 5.991, 7.481], [6.537, 9.341, 12.123], [1.436, 3.488, 6.181], [2.005, 0.073, 13.988], [2.215, 0.006, 12.384], [7.749, 8.847, 8.741], [9.079, 1.464, 14.168], [4.997, 1.096, 10.228], [2.331, 7.166, 11.519], [9.06, 3.06, 6.527], [9.16, 4.525, 7.172], [2.323, 1.757, 8.398], [10.237, 4.133, 11.082], [4.689, 4.825, 11.742], [2.276, 6.005, 10.417], [2.502, 4.258, 5.168], [5.231, 5.897, 5.39], [8.668, 7.775, 9.508], [8.958, 5.121, 11.34], [0.892, 1.212, 8.92], [1.892, 6.64, 8.96], [6.152, 8.012, 11.307], [7.754, 5.333, 12.43], [6.396, 6.218, 6.534], [3.412, 7.856, 12.523], [6.425, 4.864, 7.472], [9.197, 1.808, 7.561], [10.016, 6.426, 16.02], [5.918, 7.503, 7.39], [6.14, 3.351, 6.895], [2.119, 2.193, 6.846], [5.834, 2.175, 7.964], [2.941, 2.68, 9.614], [3.899, 4.96, 5.818], [2.253, 2.428, 17.726], [10.445, 3.09, 5.587], [4.702, 3.563, 6.146], [2.847, 7.699, 14.02], [2.98, 1.394, 11.978], [1.086, 4.948, 10.742], [7.74, 0.753, 16.657], [4.951, 7.34, 12.22], [3.888, 2.106, 10.838], [6.278, 5.21, 11.764], [9.251, 0.569, 10.03], [7.493, 2.953, 6.012], [7.874, 6.74, 13.283], [7.623, 7.356, 10.751], [10.01, 8.515, 10.026], [9.735, 3.825, 15.919], [9.209, 6.753, 8.378], [0.376, 6.528, 6.56], [5.028, 0.92, 8.629], [5.995, 1.077, 13.517], [9.854, 1.72, 9.043], [5.696, 10.062, 8.129], [9.309, 6.097, 6.93], [1.32, 4.409, 7.541], [3.405, 4.346, 14.505], [7.336, 9.922, 23.866], [5.159, 9.391, 14.485], [2.082, 2.186, 25.632], [5.587, 3.557, 24.157], [7.77, 9.547, 14.372], [7.032, 3.173, 20.03], [3.838, 6.141, 25.26], [0.067, 0.626, 16.532], [2.086, 3.556, 24.159], [9.104, 9.77, 20.255], [9.086, 8.808, 24.159], [5.545, 0.81, 21.573], [5.589, 4.996, 25.683], [7.317, 1.828, 21.571], [0.418, 7.2, 21.566], [7.335, 7.396, 23.675], [0.338, 6.143, 25.26], [0.333, 7.395, 23.675], [9.086, 7.437, 25.633], [5.617, 8.528, 22.01], [1.594, 9.989, 16.125], [5.588, 10.246, 25.682], [3.899, 7.324, 21.588], [9.318, 5.996, 21.352], [7.27, 5.66, 20.055], [9.021, 3.275, 21.838], [2.083, 7.436, 25.635], [3.675, 3.446, 20.178], [2.085, 8.807, 24.161], [7.338, 6.142, 25.259], [3.831, 7.395, 23.676], [5.53, 3.306, 22.046], [0.336, 0.893, 25.257], [0.336, 9.92, 23.869], [0.304, 1.977, 21.524], [3.74, 5.869, 20.141], [3.767, 8.696, 20.109], [9.185, 8.509, 21.981], [0.332, 2.144, 23.673], [1.577, 7.995, 16.63], [5.595, 6.077, 21.834], [1.28, 6.878, 14.938], [7.417, 7.11, 21.519], [9.086, 10.246, 25.683], [3.83, 2.144, 23.674], [5.481, 4.652, 20.414], [0.338, 4.672, 23.87], [2.087, 10.245, 25.683], [0.233, 0.739, 19.818], [5.584, 2.187, 25.628], [2.038, 3.316, 22.053], [2.112, 9.887, 20.172], [2.089, 4.994, 25.684], [3.837, 0.893, 25.258], [9.083, 2.187, 25.629], [3.836, 4.671, 23.869], [5.584, 7.437, 25.631], [9.086, 3.558, 24.157], [1.103, 6.146, 19.716], [7.337, 0.894, 25.256], [3.836, 9.92, 23.869], [2.047, 5.901, 22.039], [0.407, 8.581, 20.014], [5.586, 8.808, 24.158], [3.815, 1.953, 21.569], [7.332, 2.147, 23.672], [5.441, 4.78, 18.33], [8.862, 4.394, 19.997], [9.087, 4.996, 25.683], [7.521, 0.575, 19.796], [7.337, 4.673, 23.867], [8.956, 2.909, 18.459], [4.871, 7.095, 16.771], [10.491, 3.346, 12.493], [7.577, 5.28, 16.384], [5.403, 9.051, 16.496], [5.7, 5.493, 16.726], [3.056, 2.81, 14.402], [2.105, 5.135, 15.068], [5.183, 2.28, 17.574], [9.121, 8.221, 13.552], [2.077, 8.535, 21.991], [9.452, 3.119, 14.101], [0.263, 2.038, 18.068], [2.151, 10.164, 18.104], [5.671, 9.72, 20.124], [9.465, 9.157, 18.079], [5.237, 10.197, 18.139], [7.107, 1.928, 18.213], [9.239, 9.485, 12.214], [4.732, 3.229, 11.564], [4.714, 4.526, 15.475], [10.12, 8.961, 15.082], [3.688, 1.257, 17.904], [3.632, 0.861, 19.807], [8.686, 9.733, 16.4], [7.461, 8.486, 20.076], [0.183, 7.348, 18.148], [2.03, 0.789, 21.703], [3.37, 9.417, 12.083], [3.522, 0.316, 16.137], [9.483, 5.486, 18.243], [2.158, 4.726, 20.557], [0.526, 3.533, 20.064], [7.948, 4.102, 13.503], [7.409, 8.45, 16.664], [9.096, 0.718, 21.772], [4.092, 1.109, 14.264]]}, "run_times": ["melt and quench of 2 cells with the learned potential PET-MAD, 64 runs (180 atoms): 2,372 to 5,645 s each on 4 vCPUs (AMD EPYC, Intel Xeon).", "r²SCAN relaxation, 128 runs (180 atoms): 135 to 1,018 s each on 16 vCPUs (AMD EPYC, Intel Xeon).", "HSE06 single point, 4 runs (180 atoms): 771 to 895 s each on 16 vCPUs (AMD EPYC)."]}